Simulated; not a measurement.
{"formula": "Ag3Zn2F7", "space_group": "I4/mmm", "property": "band gap under pressure", "method": {"name": "r²SCAN, from cells of slightly less and more volume with the shape and atoms relaxed, at 0 K", "program": "dft", "known_error": "In our tests of r²SCAN on nine mostly stiff crystals without moments, the gap's dE/d ln V was on average 1.0 eV from the measured one and its dE/dP 7 meV per GPa, though a soft crystal's error per GPa can be many times that."}, "notes": ["The remaining notes are on the crystal's structure and ground state.", "r²SCAN puts Cu's and Ag's filled d levels too high, so such a compound's gap is typically 1 to 2 eV too narrow, and can close."], "caution": "Some of these results are doubtful; see the notes after them.", "values": {"gap_slope_with_pressure_meV_per_GPa": -2.0, "gap_slope_with_log_volume_eV": 0.17, "least_direct_gap_slope_with_log_volume_eV": -0.26, "hydrostatic_bulk_modulus_GPa": 86.3}, "structure": {"cell": {"a": 3.99, "c": 19.925}, "sites": [["Ag", "2a", 0, 0, 0], ["Ag", "4e", 0, 0, 0.1856], ["Zn", "4e", 0, 0, 0.3991], ["F", "2b", 0, 0, 0.5], ["F", "4e", 0, 0, 0.2995], ["F", "8g", 0, 0.5, 0.0972]], "relaxed_in": "r²SCAN", "starting_structure": "a calculated one from the Alexandria database"}, "ground_state": {"method": "r²SCAN", "program": "dft", "energy_above_hull_meV_per_atom": 37, "band_gap_eV": 1.68, "magnetic_order": "none"}, "notes_on_the_results": {"notes": ["With 2% less and more volume (steps of 0.02 in ln V), and the shape and atoms relaxed, the pressure changes by +1.81 and −1.64 GPa, which is a bulk modulus of 86.3 GPa. Each 1% of volume changes a by 0.36% and c by 0.28%.", "The r²SCAN gap changes by −2 meV when squeezed and by +5 meV when stretched, so dE/d ln V is 0.17 eV and dE/dP is −2.0 meV per GPa. The two sides differ, so that slope is rough.", "The least direct gap changes by +6 meV when squeezed and by −4 meV when stretched, so its dE/d ln V is −0.26 eV and its dE/dP is 3.0 meV per GPa.", "A slope of under 1 eV in the volume is within the method's error, so even its sign is unsure."]}, "run_times": {"this_property": ["r²SCAN relaxation in a fixed cell, 5 runs (12 atoms, 256 k-points): from 4 s (1 step) to 9 s (4 steps) on 16 vCPUs (AMD EPYC), summing to 36 s.", "r²SCAN single point with band energies, 3 runs (12 atoms, 64 k-points, bands at 27 k-points): 9 s each on 4 vCPUs (AMD EPYC), summing to 27 s.", "Together these used 11 vCPU-minutes."]}}